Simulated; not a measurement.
{"material": "amorphous Al₀.₉Hf₀.₁O₁.₃₃N₀.₁₅ on GaN", "family": "amorphous insulators on GaN and silicon carbide", "design": {"channel": "GaN", "host": "Al", "guest": "Hf", "share": 0.1, "nitrogen": 0.1}, "what": "one periodic stack of amorphous Al₀.₉Hf₀.₁O₁.₃₃N₀.₁₅ and GaN(0001), with two interfaces", "formula": "Al46Ga120Hf5H18N128O76", "method": "Quenched from the melt with the learned potential PET-MAD, and partly relaxed in r²SCAN with the channel's inner planes held. The barriers use this stack's line-up, HSE06 edges for the channel, and dielectric-dependent PBE0 edges for the vibrating glass. The channel is two mirrored halves, whose backs are capped with hydrogen and face each other across a gap.", "check_against_measurements": {"summary": "Barriers for holes were compared with 18 photoemission values from three groups, mostly of simple oxides on GaN. A change of insulator within one group's values was 0.63 eV off, against 1.03 eV for predicting no change, but among the metal oxides alone it was hardly better than predicting no change. Barriers for electrons failed the same check (1.6 eV off, no better than no change), and oxynitrides, the interface's own dipole and the other properties are unchecked.", "properties": {"barrier for holes": {"bar": "missed, with an error in a change of 0.63 eV, where 0.5 was allowed and predicting no change gives 1.03", "least_change_taken_as_resolved": "0.65 eV"}}, "failed": {"barrier for electrons": "an error in a change of 1.63 eV, against a bar of 0.50 and 1.60 for predicting no change"}}, "known_limit": "Against 12 measured cases on GaN and SiC, ten of this method's conduction edges were within about 0.8 eV, as often high as low. MgO's was about 3 eV too low, and that of an oxide of Al and Ti 1.5 eV too high. So a change in the barrier for electrons between insulators was no better than predicting none.", "caveats": ["By our own rule, a cell is partly crystallised if its cations' strongest Bragg peak is over half a perfect crystal's. Glassy ones have 0.15 to 0.4 of it, and some lie between.", "The hybrid's gaps of these glasses can miss those of real films by about 2 eV either way. Silica's is 9.9 eV against a measured 8.9 (Afanas'ev and Stesmans, 2000), and MgO's barriers on GaN are 2.3 eV for holes and 0.1 for electrons, against a measured 1.2 and 2.8 (Supardan and colleagues, 2019)."], "against_photoemission": "This very pair wasn't compared. In the check's Al₂O₃ on GaN, the insulator's conduction edge over the channel's valence edge is 0.13 eV above the median of 3 series of measurements (whose values span 0.8 eV), and the barrier for holes is within 0.1 eV of the median of 2 series of measurements (whose values span 0.8 eV). Nitrogen moves the valence edge, and this design may miss by another amount.", "quench_ps": 13.8, "partly_crystallised": false, "strongest_bragg_peak_of_the_cations": 0.244, "barriers_ev": {"electrons": 2.784, "holes": 0.484}, "r2scan_gap_at_one_k_point_ev": 0.728, "largest_force_left_ev_angstrom": 0.06, "structure_from_learned_potential": {"lattice_angstrom": [[9.567, 5.524, 0.0], [-9.567, 5.524, 0.0], [0.0, 0.0, 45.907]], "sites_fractional": [["Ga", 0.0058, 0.5072, 0.6138], ["Ga", 0.1685, 0.8344, 0.6076], ["Ga", 0.9908, 0.0016, 0.6147], ["Ga", 0.1615, 0.335, 0.6106], ["Ga", 0.3354, 0.6673, 0.6096], ["Ga", 0.3275, 0.1625, 0.6098], ["Ga", 0.4914, 0.4923, 0.6105], ["Ga", 0.6684, 0.8356, 0.6112], ["Ga", 0.5007, 0.0035, 0.6105], ["Ga", 0.6616, 0.3297, 0.6114], ["Ga", 0.8316, 0.6664, 0.6054], ["Ga", 0.8344, 0.1737, 0.6097], ["N", 0.1686, 0.6673, 0.5959], ["N", 0.3348, 0.0019, 0.5955], ["N", 0.1594, 0.1645, 0.5981], ["N", 0.3296, 0.499, 0.5963], ["N", 0.5016, 0.8358, 0.5974], ["N", 0.496, 0.3307, 0.5969], ["N", 0.6626, 0.6635, 0.5975], ["N", 0.8289, 0.003, 0.5969], ["N", 0.6657, 0.1676, 0.5962], ["N", 0.833, 0.4993, 0.5987], ["N", 0.9984, 0.8361, 0.5981], ["N", 0.9994, 0.3395, 0.5965], ["Ga", 0.1666, 0.6655, 0.554], ["Ga", 0.3346, 0.001, 0.5536], ["Ga", 0.1651, 0.1661, 0.5551], ["Ga", 0.3322, 0.4995, 0.5541], ["Ga", 0.5003, 0.8341, 0.5546], ["Ga", 0.4996, 0.3328, 0.5544], ["Ga", 0.6648, 0.6663, 0.554], ["Ga", 0.8331, 0.0007, 0.5547], ["Ga", 0.6666, 0.1664, 0.5542], ["Ga", 0.8339, 0.4982, 0.5547], ["Ga", 0.0008, 0.8357, 0.5542], ["Ga", 0.0002, 0.3344, 0.5545], ["N", 0.0, 0.5, 0.5407], ["N", 0.1667, 0.8333, 0.5407], ["N", 0.0, 0.0, 0.5407], ["N", 0.1667, 0.3333, 0.5407], ["N", 0.3333, 0.6667, 0.5407], ["N", 0.3333, 0.1667, 0.5407], ["N", 0.5, 0.5, 0.5407], ["N", 0.6667, 0.8333, 0.5407], ["N", 0.5, 0.0, 0.5407], ["N", 0.6667, 0.3333, 0.5407], ["N", 0.8333, 0.6667, 0.5407], ["N", 0.8333, 0.1667, 0.5407], ["Ga", 0.0, 0.5, 0.498], ["Ga", 0.1667, 0.8333, 0.498], ["Ga", 0.0, 0.0, 0.498], ["Ga", 0.1667, 0.3333, 0.498], ["Ga", 0.3333, 0.6667, 0.498], ["Ga", 0.3333, 0.1667, 0.498], ["Ga", 0.5, 0.5, 0.498], ["Ga", 0.6667, 0.8333, 0.498], ["Ga", 0.5, 0.0, 0.498], ["Ga", 0.6667, 0.3333, 0.498], ["Ga", 0.8333, 0.6667, 0.498], ["Ga", 0.8333, 0.1667, 0.498], ["N", 0.1667, 0.6667, 0.4841], ["N", 0.3333, 1.0, 0.4841], ["N", 0.1667, 0.1667, 0.4841], ["N", 0.3333, 0.5, 0.4841], ["N", 0.5, 0.8333, 0.4841], ["N", 0.5, 0.3333, 0.4841], ["N", 0.6667, 0.6667, 0.4841], ["N", 0.8333, 1.0, 0.4841], ["N", 0.6667, 0.1667, 0.4841], ["N", 0.8333, 0.5, 0.4841], ["N", 0.0, 0.8333, 0.4841], ["N", 1.0, 0.3333, 0.4841], ["Ga", 0.1667, 0.6667, 0.4415], ["Ga", 0.3333, 1.0, 0.4415], ["Ga", 0.1667, 0.1667, 0.4415], ["Ga", 0.3333, 0.5, 0.4415], ["Ga", 0.5, 0.8333, 0.4415], ["Ga", 0.5, 0.3333, 0.4415], ["Ga", 0.6667, 0.6667, 0.4415], ["Ga", 0.8333, 1.0, 0.4415], ["Ga", 0.6667, 0.1667, 0.4415], ["Ga", 0.8333, 0.5, 0.4415], ["Ga", 0.0, 0.8333, 0.4415], ["Ga", 1.0, 0.3333, 0.4415], ["N", 0.0, 0.5, 0.4275], ["N", 0.1667, 0.8333, 0.4275], ["N", 0.0, 0.0, 0.4275], ["N", 0.1667, 0.3333, 0.4275], ["N", 0.3333, 0.6667, 0.4275], ["N", 0.3333, 0.1667, 0.4275], ["N", 0.5, 0.5, 0.4275], ["N", 0.6667, 0.8333, 0.4275], ["N", 0.5, 0.0, 0.4275], ["N", 0.6667, 0.3333, 0.4275], ["N", 0.8333, 0.6667, 0.4275], ["N", 0.8333, 0.1667, 0.4275], ["Ga", 0.0, 0.5, 0.3849], ["Ga", 0.1667, 0.8333, 0.3849], ["Ga", 0.0, 0.0, 0.3849], ["Ga", 0.1667, 0.3333, 0.3849], ["Ga", 0.3333, 0.6667, 0.3849], ["Ga", 0.3333, 0.1667, 0.3849], ["Ga", 0.5, 0.5, 0.3849], ["Ga", 0.6667, 0.8333, 0.3849], ["Ga", 0.5, 0.0, 0.3849], ["Ga", 0.6667, 0.3333, 0.3849], ["Ga", 0.8333, 0.6667, 0.3849], ["Ga", 0.8333, 0.1667, 0.3849], ["N", 0.1667, 0.6667, 0.3709], ["N", 0.3333, 1.0, 0.3709], ["N", 0.1667, 0.1667, 0.3709], ["N", 0.3333, 0.5, 0.3709], ["N", 0.5, 0.8333, 0.3709], ["N", 0.5, 0.3333, 0.3709], ["N", 0.6667, 0.6667, 0.3709], ["N", 0.8333, 1.0, 0.3709], ["N", 0.6667, 0.1667, 0.3709], ["N", 0.8333, 0.5, 0.3709], ["N", 0.0, 0.8333, 0.3709], ["N", 1.0, 0.3333, 0.3709], ["H", 0.3333, 1.0, 0.3487], ["H", 0.1667, 0.1667, 0.3487], ["H", 0.3333, 0.5, 0.3487], ["H", 0.5, 0.8333, 0.3487], ["H", 0.6667, 0.6667, 0.3487], ["H", 0.6667, 0.1667, 0.3487], ["H", 0.8333, 0.5, 0.3487], ["H", 0.0, 0.8333, 0.3487], ["H", 1.0, 0.3333, 0.3487], ["Ga", 0.0035, 0.5004, 0.002], ["Ga", 0.1819, 0.8354, 0.9966], ["Ga", 0.0031, 0.0007, 0.9962], ["Ga", 0.166, 0.3291, 0.001], ["Ga", 0.3411, 0.6684, 0.9998], ["Ga", 0.3294, 0.1653, 0.9993], ["Ga", 0.5044, 0.5001, 0.0077], ["Ga", 0.6738, 0.836, 0.9992], ["Ga", 0.5029, 0.0076, 0.001], ["Ga", 0.6734, 0.3408, 0.0006], ["Ga", 0.8419, 0.6718, 0.9987], ["Ga", 0.8385, 0.1701, 0.0013], ["N", 0.1739, 0.6676, 0.0129], ["N", 0.3353, 0.0004, 0.0146], ["N", 0.1641, 0.1644, 0.0152], ["N", 0.337, 0.5005, 0.0144], ["N", 0.5061, 0.8378, 0.0123], ["N", 0.503, 0.3325, 0.014], ["N", 0.6732, 0.6682, 0.014], ["N", 0.8359, 0.0009, 0.0135], ["N", 0.6711, 0.1725, 0.0146], ["N", 0.8382, 0.5062, 0.0143], ["N", 0.0106, 0.8349, 0.0115], ["N", 0.0037, 0.3358, 0.0155], ["Ga", 0.1678, 0.6681, 0.0561], ["Ga", 0.3326, 0.9994, 0.0565], ["Ga", 0.1656, 0.1654, 0.0565], ["Ga", 0.3317, 0.4996, 0.0575], ["Ga", 0.5013, 0.8345, 0.056], ["Ga", 0.4997, 0.3306, 0.0573], ["Ga", 0.6697, 0.6688, 0.0573], ["Ga", 0.835, 0.0005, 0.056], ["Ga", 0.6674, 0.1672, 0.0568], ["Ga", 0.8339, 0.5012, 0.0568], ["Ga", 0.0029, 0.8349, 0.055], ["Ga", 0.0003, 0.3333, 0.0573], ["N", 0.0, 0.5, 0.0705], ["N", 0.1667, 0.8333, 0.0705], ["N", 0.0, 0.0, 0.0705], ["N", 0.1667, 0.3333, 0.0705], ["N", 0.3333, 0.6667, 0.0705], ["N", 0.3333, 0.1667, 0.0705], ["N", 0.5, 0.5, 0.0705], ["N", 0.6667, 0.8333, 0.0705], ["N", 0.5, 0.0, 0.0705], ["N", 0.6667, 0.3333, 0.0705], ["N", 0.8333, 0.6667, 0.0705], ["N", 0.8333, 0.1667, 0.0705], ["Ga", 0.0, 0.5, 0.1131], ["Ga", 0.1667, 0.8333, 0.1131], ["Ga", 0.0, 0.0, 0.1131], ["Ga", 0.1667, 0.3333, 0.1131], ["Ga", 0.3333, 0.6667, 0.1131], ["Ga", 0.3333, 0.1667, 0.1131], ["Ga", 0.5, 0.5, 0.1131], ["Ga", 0.6667, 0.8333, 0.1131], ["Ga", 0.5, 0.0, 0.1131], ["Ga", 0.6667, 0.3333, 0.1131], ["Ga", 0.8333, 0.6667, 0.1131], ["Ga", 0.8333, 0.1667, 0.1131], ["N", 0.1667, 0.6667, 0.1271], ["N", 0.3333, 1.0, 0.1271], ["N", 0.1667, 0.1667, 0.1271], ["N", 0.3333, 0.5, 0.1271], ["N", 0.5, 0.8333, 0.1271], ["N", 0.5, 0.3333, 0.1271], ["N", 0.6667, 0.6667, 0.1271], ["N", 0.8333, 1.0, 0.1271], ["N", 0.6667, 0.1667, 0.1271], ["N", 0.8333, 0.5, 0.1271], ["N", 0.0, 0.8333, 0.1271], ["N", 1.0, 0.3333, 0.1271], ["Ga", 0.1667, 0.6667, 0.1697], ["Ga", 0.3333, 1.0, 0.1697], ["Ga", 0.1667, 0.1667, 0.1697], ["Ga", 0.3333, 0.5, 0.1697], ["Ga", 0.5, 0.8333, 0.1697], ["Ga", 0.5, 0.3333, 0.1697], ["Ga", 0.6667, 0.6667, 0.1697], ["Ga", 0.8333, 1.0, 0.1697], ["Ga", 0.6667, 0.1667, 0.1697], ["Ga", 0.8333, 0.5, 0.1697], ["Ga", 0.0, 0.8333, 0.1697], ["Ga", 1.0, 0.3333, 0.1697], ["N", 0.0, 0.5, 0.1837], ["N", 0.1667, 0.8333, 0.1837], ["N", 0.0, 0.0, 0.1837], ["N", 0.1667, 0.3333, 0.1837], ["N", 0.3333, 0.6667, 0.1837], ["N", 0.3333, 0.1667, 0.1837], ["N", 0.5, 0.5, 0.1837], ["N", 0.6667, 0.8333, 0.1837], ["N", 0.5, 0.0, 0.1837], ["N", 0.6667, 0.3333, 0.1837], ["N", 0.8333, 0.6667, 0.1837], ["N", 0.8333, 0.1667, 0.1837], ["Ga", 0.0, 0.5, 0.2263], ["Ga", 0.1667, 0.8333, 0.2263], ["Ga", 0.0, 0.0, 0.2263], ["Ga", 0.1667, 0.3333, 0.2263], ["Ga", 0.3333, 0.6667, 0.2263], ["Ga", 0.3333, 0.1667, 0.2263], ["Ga", 0.5, 0.5, 0.2263], ["Ga", 0.6667, 0.8333, 0.2263], ["Ga", 0.5, 0.0, 0.2263], ["Ga", 0.6667, 0.3333, 0.2263], ["Ga", 0.8333, 0.6667, 0.2263], ["Ga", 0.8333, 0.1667, 0.2263], ["N", 0.1667, 0.6667, 0.2402], ["N", 0.3333, 1.0, 0.2402], ["N", 0.1667, 0.1667, 0.2402], ["N", 0.3333, 0.5, 0.2402], ["N", 0.5, 0.8333, 0.2402], ["N", 0.5, 0.3333, 0.2402], ["N", 0.6667, 0.6667, 0.2402], ["N", 0.8333, 1.0, 0.2402], ["N", 0.6667, 0.1667, 0.2402], ["N", 0.8333, 0.5, 0.2402], ["N", 0.0, 0.8333, 0.2402], ["N", 1.0, 0.3333, 0.2402], ["H", 0.3333, 1.0, 0.2625], ["H", 0.1667, 0.1667, 0.2625], ["H", 0.3333, 0.5, 0.2625], ["H", 0.5, 0.8333, 0.2625], ["H", 0.6667, 0.6667, 0.2625], ["H", 0.6667, 0.1667, 0.2625], ["H", 0.8333, 0.5, 0.2625], ["H", 0.0, 0.8333, 0.2625], ["H", 1.0, 0.3333, 0.2625], ["Al", 0.097, 0.0966, 0.7304], ["Al", 0.3048, 0.3278, 0.8157], ["Al", 0.5278, 0.2472, 0.85], ["O", 0.4471, 0.0595, 0.8429], ["N", 0.2949, 0.4064, 0.7142], ["O", 0.7025, 0.0243, 0.6879], ["O", 0.7538, 0.1461, 0.746], ["O", 0.1809, 0.7449, 0.9032], ["O", 0.2618, 0.1284, 0.7421], ["O", 0.7028, 0.3649, 0.9593], ["N", 0.1546, 0.3255, 0.9601], ["O", 0.4539, 0.4804, 0.65], ["O", 0.8995, 0.2396, 0.7961], ["Al", 0.3803, 0.3058, 0.7359], ["Al", 0.0487, 0.5897, 0.7623], ["Al", 0.342, 0.594, 0.8486], ["Al", 0.8203, 0.8436, 0.8226], ["O", 0.185, 0.0574, 0.8599], ["O", 0.301, 0.8957, 0.6949], ["O", 0.4677, 0.3165, 0.8817], ["Al", 0.7982, 0.7547, 0.8779], ["O", 0.5486, 0.655, 0.7016], ["Al", 0.8155, 0.6183, 0.7787], ["Hf", 0.7619, 0.1867, 0.8805], ["Al", 0.5511, 0.7207, 0.9334], ["O", 0.6847, 0.8007, 0.9601], ["O", 0.174, 0.9533, 0.799], ["O", 0.8985, 0.5036, 0.9079], ["Al", 0.3197, 0.5929, 0.7833], ["O", 0.7458, 0.9311, 0.7614], ["O", 0.9359, 0.2681, 0.9098], ["O", 0.706, 0.5672, 0.8828], ["O", 0.7005, 0.791, 0.8519], ["N", 0.0464, 0.5266, 0.6539], ["Al", 0.2839, 0.2098, 0.8798], ["Al", 0.6918, 0.9749, 0.7269], ["Al", 0.794, 0.933, 0.6754], ["Hf", 0.2776, 0.2847, 0.6762], ["O", 0.4599, 0.7854, 0.9123], ["O", 0.8358, 0.2095, 0.9621], ["O", 0.6568, 0.5171, 0.7958], ["Al", 0.0062, 0.3507, 0.9441], ["N", 0.7115, 0.3147, 0.8581], ["O", 0.6933, 0.7835, 0.9067], ["O", 0.1138, 0.1363, 0.6939], ["O", 0.1236, 0.2421, 0.8073], ["Al", 0.8213, 0.3111, 0.7281], ["O", 0.9743, 0.6007, 0.8588], ["O", 0.7068, 0.5365, 0.684], ["O", 0.14, 0.3274, 0.6512], ["O", 0.9901, 0.4942, 0.9614], ["Al", 0.3357, 0.0015, 0.6642], ["Al", 0.6159, 0.358, 0.6834], ["O", 0.6388, 0.2933, 0.65], ["N", 0.1471, 0.4844, 0.7634], ["O", 0.8435, 0.7872, 0.7893], ["O", 0.3039, 0.1329, 0.6497], ["O", 0.9253, 0.7977, 0.8455], ["O", 0.6446, 0.1656, 0.9128], ["O", 0.7869, 0.6727, 0.7427], ["O", 0.6961, 0.267, 0.6999], ["O", 0.0255, 0.9347, 0.7469], ["Al", 0.7653, 0.0712, 0.7832], ["O", 0.1468, 0.7566, 0.7453], ["O", 0.3666, 0.6767, 0.6513], ["O", 0.3442, 0.7553, 0.7902], ["O", 0.3664, 0.9743, 0.7566], ["O", 0.0521, 0.2152, 0.7468], ["Hf", 0.132, 0.884, 0.8853], ["Al", 0.3457, 0.026, 0.9444], ["Al", 0.5691, 0.7995, 0.8762], ["Al", 0.1533, 0.1586, 0.9458], ["O", 0.4609, 0.615, 0.7606], ["O", 0.3616, 0.3507, 0.7768], ["Al", 0.0631, 0.3066, 0.779], ["Hf", 0.2151, 0.6918, 0.6723], ["Al", 0.806, 0.4865, 0.8739], ["O", 0.8023, 0.8958, 0.7126], ["O", 0.8826, 0.4661, 0.748], ["O", 0.2533, 0.3274, 0.8571], ["N", 0.9897, 0.9967, 0.9554], ["Al", 0.8569, 0.5182, 0.9445], ["O", 0.4367, 0.7781, 0.8482], ["O", 0.259, 0.8403, 0.9574], ["O", 0.3429, 0.515, 0.8152], ["O", 0.2094, 0.8414, 0.6463], ["O", 0.2891, 0.0255, 0.9082], ["O", 0.5943, 0.0037, 0.8003], ["O", 0.3658, 0.6505, 0.9593], ["Al", 0.5259, 0.5002, 0.7735], ["O", 0.646, 0.9923, 0.8655], ["O", 0.5136, 0.0628, 0.962], ["Al", 0.6659, 0.5912, 0.715], ["Al", 0.2742, 0.0254, 0.8299], ["O", 0.468, 0.5258, 0.9281], ["Al", 0.4005, 0.5963, 0.724], ["Al", 0.5079, 0.648, 0.6645], ["O", 0.5536, 0.4496, 0.7383], ["Al", 0.8552, 0.8342, 0.9388], ["N", 0.3047, 0.1509, 0.96], ["Al", 0.4639, 0.91, 0.7739], ["Al", 0.2922, 0.479, 0.9404], ["O", 0.6558, 0.7994, 0.6512], ["Al", 0.1275, 0.3792, 0.7276], ["O", 0.1876, 0.2279, 0.9087], ["Al", 0.6771, 0.1953, 0.9485], ["O", 0.9759, 0.6347, 0.7944], ["O", 0.8473, 0.6685, 0.9566], ["O", 0.9504, 0.2196, 0.8588], ["O", 0.4396, 0.276, 0.6966], ["O", 0.93, 0.9756, 0.6513], ["Al", 0.2875, 0.7213, 0.9297], ["O", 0.9837, 0.3491, 0.7051], ["O", 0.5057, 0.8755, 0.7371], ["Al", 0.0303, 0.73, 0.8284], ["O", 0.289, 0.6622, 0.7113], ["Hf", 0.116, 0.342, 0.8845], ["Al", 0.9614, 0.1712, 0.8245], ["Al", 0.9994, 0.3503, 0.6661], ["Al", 0.0808, 0.5794, 0.8879], ["Al", 0.3219, 0.8372, 0.729], ["O", 0.8414, 0.0062, 0.8143], ["O", 0.4637, 0.5932, 0.8736], ["O", 0.1902, 0.8408, 0.846], ["Al", 0.8436, 0.8504, 0.7513], ["O", 0.1664, 0.5223, 0.8611], ["N", 0.1704, 0.508, 0.9176], ["Al", 0.1933, 0.9524, 0.7614], ["O", 0.5022, 0.0271, 0.6513], ["O", 0.9402, 0.8272, 0.904], ["Al", 0.5211, 0.9532, 0.8369], ["Al", 0.6737, 0.1526, 0.6691], ["O", 0.3905, 0.2326, 0.8263], ["O", 0.84, 0.2171, 0.6494], ["Al", 0.524, 0.4941, 0.8918]]}, "structure_after_r2scan": {"lattice_angstrom": [[9.567, 5.524, 0.0], [-9.567, 5.524, 0.0], [0.0, 0.0, 45.907]], "sites_fractional": [["Ga", 0.005, 0.5053, 0.6142], ["Ga", 0.168, 0.8329, 0.608], ["Ga", 0.9899, 0.9999, 0.615], ["Ga", 0.1612, 0.3337, 0.6111], ["Ga", 0.3341, 0.6662, 0.6103], ["Ga", 0.3271, 0.161, 0.6104], ["Ga", 0.4908, 0.4913, 0.6111], ["Ga", 0.6676, 0.8341, 0.6118], ["Ga", 0.5, 0.0022, 0.6109], ["Ga", 0.6609, 0.3285, 0.612], ["Ga", 0.831, 0.6657, 0.6061], ["Ga", 0.8334, 0.1723, 0.61], ["N", 0.1681, 0.6661, 0.5961], ["N", 0.3344, 0.0008, 0.5956], ["N", 0.1592, 0.1635, 0.5983], ["N", 0.329, 0.4983, 0.5965], ["N", 0.5009, 0.8346, 0.5977], ["N", 0.4954, 0.3297, 0.5972], ["N", 0.6619, 0.6626, 0.5976], ["N", 0.828, 0.0015, 0.597], ["N", 0.6649, 0.1667, 0.5963], ["N", 0.8322, 0.4983, 0.5988], ["N", 0.9982, 0.8351, 0.5982], ["N", 0.9989, 0.3376, 0.5966], ["Ga", 0.1667, 0.6655, 0.5543], ["Ga", 0.3347, 0.0009, 0.5539], ["Ga", 0.1651, 0.1661, 0.5555], ["Ga", 0.3321, 0.4995, 0.5545], ["Ga", 0.5002, 0.834, 0.555], ["Ga", 0.4995, 0.3327, 0.5548], ["Ga", 0.6647, 0.6662, 0.5544], ["Ga", 0.8329, 0.0006, 0.555], ["Ga", 0.6665, 0.1663, 0.5545], ["Ga", 0.8337, 0.4981, 0.555], ["Ga", 0.0008, 0.8355, 0.5546], ["Ga", 0.0003, 0.3343, 0.5548], ["N", 0.0, 0.5, 0.5407], ["N", 0.1667, 0.8333, 0.5407], ["N", 0.0, 0.0, 0.5407], ["N", 0.1667, 0.3333, 0.5407], ["N", 0.3333, 0.6667, 0.5407], ["N", 0.3333, 0.1667, 0.5407], ["N", 0.5, 0.5, 0.5407], ["N", 0.6667, 0.8333, 0.5407], ["N", 0.5, 0.0, 0.5407], ["N", 0.6667, 0.3333, 0.5407], ["N", 0.8333, 0.6667, 0.5407], ["N", 0.8333, 0.1667, 0.5407], ["Ga", 0.0, 0.5, 0.498], ["Ga", 0.1667, 0.8333, 0.498], ["Ga", 0.0, 0.0, 0.498], ["Ga", 0.1667, 0.3333, 0.498], ["Ga", 0.3333, 0.6667, 0.498], ["Ga", 0.3333, 0.1667, 0.498], ["Ga", 0.5, 0.5, 0.498], ["Ga", 0.6667, 0.8333, 0.498], ["Ga", 0.5, 0.0, 0.498], ["Ga", 0.6667, 0.3333, 0.498], ["Ga", 0.8333, 0.6667, 0.498], ["Ga", 0.8333, 0.1667, 0.498], ["N", 0.1667, 0.6667, 0.4841], ["N", 0.3333, 1.0, 0.4841], ["N", 0.1667, 0.1667, 0.4841], ["N", 0.3333, 0.5, 0.4841], ["N", 0.5, 0.8333, 0.4841], ["N", 0.5, 0.3333, 0.4841], ["N", 0.6667, 0.6667, 0.4841], ["N", 0.8333, 1.0, 0.4841], ["N", 0.6667, 0.1667, 0.4841], ["N", 0.8333, 0.5, 0.4841], ["N", 0.0, 0.8333, 0.4841], ["N", 1.0, 0.3333, 0.4841], ["Ga", 0.1667, 0.6667, 0.4415], ["Ga", 0.3333, 1.0, 0.4415], ["Ga", 0.1667, 0.1667, 0.4415], ["Ga", 0.3333, 0.5, 0.4415], ["Ga", 0.5, 0.8333, 0.4415], ["Ga", 0.5, 0.3333, 0.4415], ["Ga", 0.6667, 0.6667, 0.4415], ["Ga", 0.8333, 1.0, 0.4415], ["Ga", 0.6667, 0.1667, 0.4415], ["Ga", 0.8333, 0.5, 0.4415], ["Ga", 0.0, 0.8333, 0.4415], ["Ga", 1.0, 0.3333, 0.4415], ["N", 0.0, 0.5, 0.4275], ["N", 0.1667, 0.8333, 0.4275], ["N", 0.0, 0.0, 0.4275], ["N", 0.1667, 0.3333, 0.4275], ["N", 0.3333, 0.6667, 0.4275], ["N", 0.3333, 0.1667, 0.4275], ["N", 0.5, 0.5, 0.4275], ["N", 0.6667, 0.8333, 0.4275], ["N", 0.5, 0.0, 0.4275], ["N", 0.6667, 0.3333, 0.4275], ["N", 0.8333, 0.6667, 0.4275], ["N", 0.8333, 0.1667, 0.4275], ["Ga", 0.0, 0.5, 0.3849], ["Ga", 0.1667, 0.8333, 0.3849], ["Ga", 0.0, 0.0, 0.3849], ["Ga", 0.1667, 0.3333, 0.3849], ["Ga", 0.3333, 0.6667, 0.3849], ["Ga", 0.3333, 0.1667, 0.3849], ["Ga", 0.5, 0.5, 0.3849], ["Ga", 0.6667, 0.8333, 0.3849], ["Ga", 0.5, 0.0, 0.3849], ["Ga", 0.6667, 0.3333, 0.3849], ["Ga", 0.8333, 0.6667, 0.3849], ["Ga", 0.8333, 0.1667, 0.3849], ["N", 0.1667, 0.6667, 0.3709], ["N", 0.3333, 1.0, 0.3709], ["N", 0.1667, 0.1667, 0.3709], ["N", 0.3333, 0.5, 0.3709], ["N", 0.5, 0.8333, 0.3709], ["N", 0.5, 0.3333, 0.3709], ["N", 0.6667, 0.6667, 0.3709], ["N", 0.8333, 1.0, 0.3709], ["N", 0.6667, 0.1667, 0.3709], ["N", 0.8333, 0.5, 0.3709], ["N", 0.0, 0.8333, 0.3709], ["N", 1.0, 0.3333, 0.3709], ["H", 0.3333, 1.0, 0.3487], ["H", 0.1667, 0.1667, 0.3487], ["H", 0.3333, 0.5, 0.3487], ["H", 0.5, 0.8333, 0.3487], ["H", 0.6667, 0.6667, 0.3487], ["H", 0.6667, 0.1667, 0.3487], ["H", 0.8333, 0.5, 0.3487], ["H", 0.0, 0.8333, 0.3487], ["H", 1.0, 0.3333, 0.3487], ["Ga", 0.0016, 0.4995, 0.0019], ["Ga", 0.1805, 0.8348, 0.9963], ["Ga", 0.9998, 0.9984, 0.996], ["Ga", 0.1638, 0.3276, 0.0009], ["Ga", 0.3393, 0.6673, 0.9996], ["Ga", 0.3266, 0.1633, 0.9991], ["Ga", 0.5033, 0.4999, 0.0072], ["Ga", 0.6712, 0.8347, 0.9997], ["Ga", 0.5009, 0.0066, 0.0009], ["Ga", 0.6716, 0.3395, 0.0006], ["Ga", 0.8396, 0.6707, 0.9986], ["Ga", 0.8367, 0.1693, 0.0011], ["N", 0.1725, 0.6668, 0.013], ["N", 0.3337, 0.9992, 0.0147], ["N", 0.1618, 0.1628, 0.0151], ["N", 0.3356, 0.4997, 0.0144], ["N", 0.5037, 0.8368, 0.0126], ["N", 0.5014, 0.3318, 0.0139], ["N", 0.672, 0.6674, 0.0144], ["N", 0.8338, 0.0002, 0.0137], ["N", 0.6696, 0.1716, 0.0146], ["N", 0.8364, 0.5051, 0.0144], ["N", 0.0088, 0.8334, 0.0116], ["N", 0.0018, 0.335, 0.0155], ["Ga", 0.1676, 0.6681, 0.0559], ["Ga", 0.3324, 0.9992, 0.0563], ["Ga", 0.1651, 0.1651, 0.0564], ["Ga", 0.3316, 0.4995, 0.0573], ["Ga", 0.5009, 0.8345, 0.0559], ["Ga", 0.4996, 0.3306, 0.057], ["Ga", 0.6696, 0.6685, 0.0572], ["Ga", 0.8348, 0.0007, 0.0559], ["Ga", 0.6672, 0.1671, 0.0567], ["Ga", 0.8337, 0.5012, 0.0567], ["Ga", 0.0027, 0.8347, 0.0548], ["Ga", 0.0, 0.3332, 0.0571], ["N", 0.0, 0.5, 0.0705], ["N", 0.1667, 0.8333, 0.0705], ["N", 0.0, 0.0, 0.0705], ["N", 0.1667, 0.3333, 0.0705], ["N", 0.3333, 0.6667, 0.0705], ["N", 0.3333, 0.1667, 0.0705], ["N", 0.5, 0.5, 0.0705], ["N", 0.6667, 0.8333, 0.0705], ["N", 0.5, 0.0, 0.0705], ["N", 0.6667, 0.3333, 0.0705], ["N", 0.8333, 0.6667, 0.0705], ["N", 0.8333, 0.1667, 0.0705], ["Ga", 0.0, 0.5, 0.1131], ["Ga", 0.1667, 0.8333, 0.1131], ["Ga", 0.0, 0.0, 0.1131], ["Ga", 0.1667, 0.3333, 0.1131], ["Ga", 0.3333, 0.6667, 0.1131], ["Ga", 0.3333, 0.1667, 0.1131], ["Ga", 0.5, 0.5, 0.1131], ["Ga", 0.6667, 0.8333, 0.1131], ["Ga", 0.5, 0.0, 0.1131], ["Ga", 0.6667, 0.3333, 0.1131], ["Ga", 0.8333, 0.6667, 0.1131], ["Ga", 0.8333, 0.1667, 0.1131], ["N", 0.1667, 0.6667, 0.1271], ["N", 0.3333, 1.0, 0.1271], ["N", 0.1667, 0.1667, 0.1271], ["N", 0.3333, 0.5, 0.1271], ["N", 0.5, 0.8333, 0.1271], ["N", 0.5, 0.3333, 0.1271], ["N", 0.6667, 0.6667, 0.1271], ["N", 0.8333, 1.0, 0.1271], ["N", 0.6667, 0.1667, 0.1271], ["N", 0.8333, 0.5, 0.1271], ["N", 0.0, 0.8333, 0.1271], ["N", 1.0, 0.3333, 0.1271], ["Ga", 0.1667, 0.6667, 0.1697], ["Ga", 0.3333, 1.0, 0.1697], ["Ga", 0.1667, 0.1667, 0.1697], ["Ga", 0.3333, 0.5, 0.1697], ["Ga", 0.5, 0.8333, 0.1697], ["Ga", 0.5, 0.3333, 0.1697], ["Ga", 0.6667, 0.6667, 0.1697], ["Ga", 0.8333, 1.0, 0.1697], ["Ga", 0.6667, 0.1667, 0.1697], ["Ga", 0.8333, 0.5, 0.1697], ["Ga", 0.0, 0.8333, 0.1697], ["Ga", 1.0, 0.3333, 0.1697], ["N", 0.0, 0.5, 0.1837], ["N", 0.1667, 0.8333, 0.1837], ["N", 0.0, 0.0, 0.1837], ["N", 0.1667, 0.3333, 0.1837], ["N", 0.3333, 0.6667, 0.1837], ["N", 0.3333, 0.1667, 0.1837], ["N", 0.5, 0.5, 0.1837], ["N", 0.6667, 0.8333, 0.1837], ["N", 0.5, 0.0, 0.1837], ["N", 0.6667, 0.3333, 0.1837], ["N", 0.8333, 0.6667, 0.1837], ["N", 0.8333, 0.1667, 0.1837], ["Ga", 0.0, 0.5, 0.2263], ["Ga", 0.1667, 0.8333, 0.2263], ["Ga", 0.0, 0.0, 0.2263], ["Ga", 0.1667, 0.3333, 0.2263], ["Ga", 0.3333, 0.6667, 0.2263], ["Ga", 0.3333, 0.1667, 0.2263], ["Ga", 0.5, 0.5, 0.2263], ["Ga", 0.6667, 0.8333, 0.2263], ["Ga", 0.5, 0.0, 0.2263], ["Ga", 0.6667, 0.3333, 0.2263], ["Ga", 0.8333, 0.6667, 0.2263], ["Ga", 0.8333, 0.1667, 0.2263], ["N", 0.1667, 0.6667, 0.2402], ["N", 0.3333, 1.0, 0.2402], ["N", 0.1667, 0.1667, 0.2402], ["N", 0.3333, 0.5, 0.2402], ["N", 0.5, 0.8333, 0.2402], ["N", 0.5, 0.3333, 0.2402], ["N", 0.6667, 0.6667, 0.2402], ["N", 0.8333, 1.0, 0.2402], ["N", 0.6667, 0.1667, 0.2402], ["N", 0.8333, 0.5, 0.2402], ["N", 0.0, 0.8333, 0.2402], ["N", 1.0, 0.3333, 0.2402], ["H", 0.3333, 1.0, 0.2625], ["H", 0.1667, 0.1667, 0.2625], ["H", 0.3333, 0.5, 0.2625], ["H", 0.5, 0.8333, 0.2625], ["H", 0.6667, 0.6667, 0.2625], ["H", 0.6667, 0.1667, 0.2625], ["H", 0.8333, 0.5, 0.2625], ["H", 0.0, 0.8333, 0.2625], ["H", 1.0, 0.3333, 0.2625], ["Al", 0.0929, 0.0915, 0.731], ["Al", 0.3016, 0.3219, 0.8164], ["Al", 0.5242, 0.2414, 0.8505], ["O", 0.4422, 0.0534, 0.8437], ["N", 0.2913, 0.4017, 0.7147], ["O", 0.7005, 0.0201, 0.6884], ["O", 0.7482, 0.1387, 0.7464], ["O", 0.18, 0.7417, 0.9031], ["O", 0.2588, 0.1241, 0.7421], ["O", 0.6998, 0.3621, 0.9595], ["N", 0.1502, 0.3219, 0.9603], ["O", 0.4515, 0.478, 0.6504], ["O", 0.8951, 0.2335, 0.7964], ["Al", 0.3771, 0.3014, 0.7368], ["Al", 0.0442, 0.5841, 0.7624], ["Al", 0.3404, 0.588, 0.8492], ["Al", 0.8166, 0.8389, 0.8237], ["O", 0.1794, 0.0519, 0.8599], ["O", 0.2994, 0.8921, 0.6954], ["O", 0.4643, 0.3096, 0.8824], ["Al", 0.7961, 0.7483, 0.8787], ["O", 0.5451, 0.6503, 0.7021], ["Al", 0.8107, 0.615, 0.78], ["Hf", 0.7585, 0.1827, 0.8806], ["Al", 0.5479, 0.7148, 0.934], ["O", 0.678, 0.796, 0.9611], ["O", 0.1737, 0.9551, 0.7988], ["O", 0.8948, 0.4988, 0.9083], ["Al", 0.3162, 0.5888, 0.784], ["O", 0.7417, 0.925, 0.762], ["O", 0.9322, 0.2671, 0.9097], ["O", 0.7022, 0.5609, 0.8835], ["O", 0.6995, 0.7888, 0.8534], ["N", 0.0452, 0.5223, 0.6541], ["Al", 0.2798, 0.2008, 0.8808], ["Al", 0.6875, 0.9677, 0.7275], ["Al", 0.7912, 0.9282, 0.6761], ["Hf", 0.2733, 0.2789, 0.6772], ["O", 0.4599, 0.7812, 0.9124], ["O", 0.833, 0.2085, 0.9621], ["O", 0.6516, 0.5125, 0.7967], ["Al", 0.0044, 0.351, 0.9437], ["N", 0.7088, 0.3095, 0.858], ["O", 0.6961, 0.7786, 0.9086], ["O", 0.1101, 0.1297, 0.6943], ["O", 0.1202, 0.2389, 0.8079], ["Al", 0.8176, 0.3029, 0.7285], ["O", 0.9714, 0.5942, 0.8593], ["O", 0.7057, 0.5322, 0.685], ["O", 0.1379, 0.3224, 0.6515], ["O", 0.9863, 0.4926, 0.9617], ["Al", 0.3344, 0.9973, 0.6648], ["Al", 0.6135, 0.3536, 0.6842], ["O", 0.6375, 0.2909, 0.6504], ["N", 0.144, 0.48, 0.764], ["O", 0.8391, 0.7829, 0.7904], ["O", 0.3019, 0.1282, 0.65], ["O", 0.9204, 0.7895, 0.8461], ["O", 0.6389, 0.1612, 0.9128], ["O", 0.7846, 0.6677, 0.7436], ["O", 0.6922, 0.261, 0.7004], ["O", 0.022, 0.9301, 0.7475], ["Al", 0.7606, 0.0652, 0.7837], ["O", 0.1428, 0.7508, 0.7454], ["O", 0.3625, 0.6732, 0.6517], ["O", 0.3408, 0.7509, 0.7906], ["O", 0.3634, 0.9691, 0.7567], ["O", 0.0493, 0.2113, 0.7473], ["Hf", 0.1282, 0.8781, 0.8849], ["Al", 0.343, 0.0243, 0.9438], ["Al", 0.5652, 0.7953, 0.8765], ["Al", 0.1472, 0.1531, 0.9458], ["O", 0.4565, 0.6091, 0.7612], ["O", 0.3584, 0.3437, 0.7773], ["Al", 0.059, 0.3023, 0.7796], ["Hf", 0.2102, 0.6872, 0.6731], ["Al", 0.8023, 0.4806, 0.8742], ["O", 0.7977, 0.8884, 0.713], ["O", 0.8815, 0.4581, 0.7478], ["O", 0.2527, 0.3231, 0.8578], ["N", 0.9829, 0.9926, 0.9555], ["Al", 0.8528, 0.5156, 0.9445], ["O", 0.4336, 0.7723, 0.8487], ["O", 0.2574, 0.8383, 0.9573], ["O", 0.3417, 0.5103, 0.8156], ["O", 0.2094, 0.8378, 0.6465], ["O", 0.2848, 0.0254, 0.9077], ["O", 0.5896, 0.9982, 0.8009], ["O", 0.3631, 0.6468, 0.9594], ["Al", 0.5212, 0.4947, 0.7742], ["O", 0.6411, 0.9873, 0.8663], ["O", 0.511, 0.0612, 0.9621], ["Al", 0.6639, 0.5885, 0.7158], ["Al", 0.2707, 0.0215, 0.8299], ["O", 0.4645, 0.5202, 0.9285], ["Al", 0.3974, 0.5919, 0.7246], ["Al", 0.5039, 0.6448, 0.6651], ["O", 0.5499, 0.4462, 0.7388], ["Al", 0.8485, 0.8306, 0.9383], ["N", 0.299, 0.1456, 0.96], ["Al", 0.4603, 0.9051, 0.7742], ["Al", 0.2884, 0.4743, 0.9403], ["O", 0.6521, 0.7957, 0.6517], ["Al", 0.1239, 0.3753, 0.7281], ["O", 0.1822, 0.2225, 0.9091], ["Al", 0.674, 0.193, 0.9482], ["O", 0.9712, 0.6291, 0.7947], ["O", 0.8419, 0.6644, 0.9569], ["O", 0.9466, 0.2134, 0.8591], ["O", 0.4369, 0.2718, 0.6969], ["O", 0.9254, 0.9702, 0.6514], ["Al", 0.2861, 0.7171, 0.9294], ["O", 0.9796, 0.3411, 0.7053], ["O", 0.5009, 0.8675, 0.7374], ["Al", 0.0247, 0.7207, 0.8291], ["O", 0.2841, 0.6556, 0.7115], ["Hf", 0.1124, 0.3359, 0.8843], ["Al", 0.957, 0.165, 0.8248], ["Al", 0.9971, 0.3455, 0.6665], ["Al", 0.0781, 0.574, 0.8883], ["Al", 0.3181, 0.8317, 0.7295], ["O", 0.8358, 0.0, 0.815], ["O", 0.4629, 0.5897, 0.8743], ["O", 0.1858, 0.8353, 0.8456], ["Al", 0.8407, 0.8454, 0.7523], ["O", 0.1647, 0.5174, 0.8615], ["N", 0.1673, 0.5047, 0.918], ["Al", 0.1913, 0.9497, 0.7615], ["O", 0.5013, 0.0241, 0.6516], ["O", 0.9394, 0.8219, 0.9043], ["Al", 0.5162, 0.9476, 0.8374], ["Al", 0.6721, 0.1484, 0.6697], ["O", 0.388, 0.2279, 0.8268], ["O", 0.8377, 0.2131, 0.6497], ["Al", 0.5197, 0.487, 0.8921]]}, "definitions": "The barrier for holes is the channel's valence edge less the insulator's, and that for electrons is the insulator's conduction edge less the channel's. By our own rule, the glass's valence edge passes over one filled level for every 20 anions, which in oxides usually puts it 0.2 to 0.7 eV under the highest, and with nitrogen can put it further. Its conduction edge passes over up to as many empty levels that are spread over fewer than ten atoms.", "run_times": ["r²SCAN and HSE06 on the channel's crystal (4 atoms): 11 s on 16 vCPUs (Intel Xeon).", "melt, quench and vibrations of the glass with PET-MAD, 6 runs (124 atoms): 1,663 to 3,257 s each on 4 vCPUs (AMD EPYC, Intel Xeon).", "r²SCAN relaxation of the glass in the DFT code, 6 runs (124 atoms): 115 to 425 s each on 16 vCPUs (AMD EPYC, Intel Xeon).", "levels of the glass in the DFT code, once with HSE06 and twice with dielectric-dependent PBE0, 6 runs (124 atoms): 215 to 1,347 s each on 16 vCPUs (AMD EPYC, Intel Xeon).", "melt and quench of the insulator on the channel with PET-MAD, 10 runs (303 atoms): 1,576 to 2,410 s each on 16 vCPUs (AMD EPYC).", "r²SCAN relaxation of the stack in the DFT code, 10 runs (393 atoms): 357 to 1,080 s each on 16 vCPUs (AMD EPYC, Intel Xeon)."]}